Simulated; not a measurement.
{"step": "HBr* → Br* + H*", "face": "HfSi(210)", "about": "Part of a network of reactions for the thermal atomic layer deposition of HfSi on itself. The slab was cut from the crystal at rev-vdW-DF2's lattice (a = 6.878, b = 3.778, c = 5.234 Å), and is 6.0 Å thick, with its lowest 42% of atoms held and Si outermost. In rev-vdW-DF2 it had the lowest surface energy of 39 endings of 9 low-index faces that aren't polar, each in its smallest cell, at chemical potentials midway between those of the film's equilibria with its two neighbouring solids. In rev-vdW-DF2's tests of this slab with Cl, CO and an adatom, a finer k-mesh than the energies' moved an energy of adsorption by up to 0.004 eV (0.2%), a wider cell (where the site was the same) by 0.009 eV (0.5%), and more held layers by 0.07 eV (4.1%), where the percentages are of those energies' mean size.", "method": "Plane-wave PAW DFT in our DFT code. rev-vdW-DF2 made the structures and vibrations, from starts that learned potentials proposed, and r²SCAN+rVV10, optB88-vdW and RPBE are single points on those structures. optB88-vdW is close kin to rev-vdW-DF2, so their agreement shows little, and RPBE has no dispersion, so it binds large fragments too weakly. A star marks what is adsorbed. Each fragment is alone in its cell on a clean face, where a film that grows is crowded and rough. Energies are electronic, with no zero-point energy unless they say so. The slab is Hf24Si24, with its lowest 20 atoms held, in a cell of 1.07 nm² by 22.5 Å, with a dipole correction. Its k-mesh is 2×2 shifted for structures and 3×3 for energies, which are extrapolated from a Gaussian smearing of 0.2 eV. Each energy had a search for lower electronic states. rev-vdW-DF2's also tested for a magnet, and the other methods have spin only where it found one. Wavenumbers are with the slab held still, so by the reduced mass the stretch of a bond to one of its atoms is too low, by up to about half where that atom is much the lighter. Reactants and products are each at their lowest found, and apart, from runs that aren't among those timed here. Free molecules and solids were relaxed in rev-vdW-DF2 too, in cells and meshes of their own, and each method has one cutoff for them and the slab. Atoms count as bonded within 1.22 times the sum of their covalent radii plus 0.1 Å, and hollows of different stacking aren't told apart.", "search": "The learned potential PET-MAD began 18 scans and 40 guesses with the bonds half made, and refined the lowest, which it also tried at 24 other places. Another learned potential climbed from 32 copies of the lowest tops. DFT tried 2 of the lowest paths, and a lower one may exist. Moves between sites and conformers are taken to be faster than the step. One calculator jumped between all these structures, which is the likely cause of any warning on its trajectory's energy.", "known_errors": ["Against 15 barriers of small molecules on Ru, Rh, Ir and NiAl, derived from measurements (three are those of functionals that match molecular beams, one of them RPBE), the mean absolute error was 0.41 eV (46% of the mean size) in rev-vdW-DF2, 0.50 (55%) in r²SCAN+rVV10, 0.35 (39%) in optB88-vdW and 0.16 (18%) in RPBE. On average rev-vdW-DF2 put the 7 from the gas 0.56 eV (77%) too low, the 5 splittings on the surface 0.29 eV (31%) too low and the 3 recombinations 0.28 eV (22%) too high. In rev-vdW-DF2, 29 differences between them of over 0.2 eV (0.87 on average) were 58% off, and 86% had the right sign. So rev-vdW-DF2 missed our pass mark (0.2 eV and 25%, with differences under 50% off and 85% right in sign). RPBE met it. Trends between faces are barely tested. No measured case had a halogen, a precursor or a large ligand, or was on Mo or a silicide.", "A random 162 steps were searched again on PET-MAD alone, about three times as hard and from another seed. In rev-vdW-DF2 its top was over 0.1 eV lower (about 14% of a typical barrier) in 24, and that much higher in 11. Only 10 of the lower ones were converged saddles that lead to the products, and those were at most 0.5 eV lower.", "As a test of the program alone, VASP made r²SCAN+rVV10 single points on the same structures for 1099 steps of smaller fragments without spin. Its barriers differed from our DFT code's by a mean 0.004 eV (0.6% of their mean size), and by at most 0.03."], "outcome": "The top is a saddle that was converged on DFT's forces, with a negative curvature along its mode. DFT relaxations from its two sides gave the structures before and after it. Those could stop at 0.05 eV/Å, so either may be a shelf and no true minimum. The saddle's mode hardly changes the reacting Br–H distance, so it's mainly another motion, such as a turn, a slide or an approach to the slab.", "top_above_the_reactants_eV": {"rev-vdW-DF2": 0.02, "r²SCAN+rVV10": 0.02, "optB88-vdW": 0.03, "RPBE": 0.02, "range": "0.01 eV, of values near zero (0.01 eV without RPBE)"}, "top_above_the_free_molecule_eV": {"rev-vdW-DF2": -0.57, "r²SCAN+rVV10": -0.63, "optB88-vdW": -0.59, "RPBE": -0.16, "range": "0.47 eV, 96% of their mean size (0.06 eV without RPBE)", "signs": "agree"}, "reaction_energy_eV": {"rev-vdW-DF2": -1.46, "r²SCAN+rVV10": -1.53, "optB88-vdW": -1.51, "RPBE": -1.39, "range": "0.14 eV, 10% of their mean size (0.07 eV without RPBE)", "signs": "agree"}, "rates": {"about": "By transition-state theory, at kT/h over the highest in free energy of the top and the two sides, with no tunnelling, diffusion or count of equivalent paths. Where two fragments meet, a constant is per site, and is to be multiplied by both coverages. The adsorbate's atoms vibrate harmonically on a rigid slab, with imaginary modes and those under 50 cm⁻¹ raised to that, which understates the entropy of what is loosely bound.", "°C": [200, 300, 400], "forward": {"rev-vdW-DF2_zero_point_change_to_the_top_eV": -0.03, "rev-vdW-DF2_prefactor_over_the_top_at_300_°C_per_s": "6.8e+12", "log10_rate_constant_per_s": {"rev-vdW-DF2": [12.9, 12.9, 12.9], "r²SCAN+rVV10": [12.9, 12.9, 12.9], "optB88-vdW": [12.8, 12.9, 12.9], "RPBE": [12.9, 12.9, 12.9], "range": [0.1, 0.0, 0.0], "range_without_RPBE": [0.1, 0.0, 0.0]}}, "backward": {"rev-vdW-DF2_zero_point_change_to_the_top_eV": -0.02, "rev-vdW-DF2_prefactor_over_the_top_at_300_°C_per_s": "2.3e+13", "log10_rate_constant_per_s": {"rev-vdW-DF2": [-2.3, 0.5, 2.5], "r²SCAN+rVV10": [-3.0, -0.1, 2.0], "optB88-vdW": [-2.9, 0.0, 2.1], "RPBE": [-1.5, 1.1, 3.0], "range": [1.5, 1.2, 1.0], "range_without_RPBE": [0.7, 0.6, 0.5]}}, "from_the_gas": {"about": "Of an ideal gas that is trapped at every collision, and then either leaves or takes this step, on 15 sites a nm².", "collisions_per_site_and_s_at_10_Pa": [9000.0, 8200.0, 7500.0], "log10_chance_per_collision": {"rev-vdW-DF2": [0.0, 0.0, 0.0], "r²SCAN+rVV10": [0.0, 0.0, 0.0], "optB88-vdW": [0.0, 0.0, 0.0], "RPBE": [-0.5, -0.7, -0.7], "range": [0.5, 0.7, 0.7], "range_without_RPBE": [0.0, 0.0, 0.0]}}}, "in_rev-vdW-DF2": {"apart": {"HBr*": "Br to 1 Hf", "Br*": "Br to 1 Hf", "H*": "H to 2 Hf"}, "along_the_path": {"before": {"eV_against_the_top_on_the_structures_mesh": -0.02, "parting_Br1–H2_Å": 1.46, "bonded": "Br to 1 Hf"}, "top": {"eV_against_the_top_on_the_structures_mesh": 0.0, "parting_Br1–H2_Å": 1.46, "bonded": "Br to 1 Hf"}, "after": {"eV_against_the_top_on_the_structures_mesh": -1.4, "parting_Br1–H2_Å": 2.9, "bonded": "Br to 1 Hf; H to 2 Hf and 1 Si"}}, "at_the_top": {"bonds_to_the_slab_Å": {"Br1–Hf(s)": [2.9]}, "own_bonds_Å": {"Br1–H2": 1.46}, "bader_charge_e": -0.03, "bader_charges_e": {"Br1": -0.18, "H2": 0.15}, "work_function_eV": {"clean": 4.4, "with_it": 4.08}, "d_band_centre_of_the_bonded_atoms_when_clean_eV": 1.36, "largest_move_of_a_slab_atom_Å": 0.07, "wavenumbers_cm-1": "243i 27 65 92 219 2194", "structure_Å": "Br1 0.00 0.00 2.53; H2 1.21 0.82 2.40; Hf(s) 0.09 -0.06 -0.36"}}, "notes": ["No barrier was sought between the gas and its adsorbed state."], "run_times": ["a search for a fragment's poses with the learned potential PET-MAD (50 atoms): 116 s on 16 vCPUs (AMD EPYC).", "a search for a step's saddles with the learned potential PET-MAD (50 atoms): 424 s on 16 vCPUs (Intel Xeon).", "rev-vdW-DF2 search for a saddle and its ends in our DFT code, with the learned potential PET-MAD choosing the steps, 2 runs (50 atoms): 414 to 996 s each on 16 vCPUs (AMD EPYC).", "rev-vdW-DF2 relaxation of a slab in our DFT code (48 atoms): 69 s on 16 vCPUs (Intel Xeon).", "rev-vdW-DF2 single point on a slab in our DFT code, with a search for lower electronic states, 3 runs (48 to 50 atoms): 25 to 248 s each on 16 vCPUs (AMD EPYC, Intel Xeon).", "r²SCAN+rVV10 single point on a slab in our DFT code, with a search for lower electronic states, 2 runs (48 to 50 atoms): 79 to 90 s each on 16 vCPUs (AMD EPYC).", "optB88-vdW single point on a slab in our DFT code, with a search for lower electronic states, 2 runs (48 to 50 atoms): 50 to 57 s each on 16 vCPUs (AMD EPYC, Intel Xeon).", "RPBE single point on a slab in our DFT code, with a search for lower electronic states, 2 runs (48 to 50 atoms): 24 to 50 s each on 16 vCPUs (AMD EPYC).", "searches for saddles and their ends with a learned potential, and not DFT (50 atoms): 27 s on one shared H100.", "rev-vdW-DF2 force constants of an adsorbate by finite differences in our DFT code (50 atoms): 181 s on 16 vCPUs (Intel Xeon)."]}